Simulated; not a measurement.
{"formula": "AgCd2InSe4", "space_group": "I-42m", "property": "point defect", "of": {"defect": "Ag vacancy"}, "method": {"name": "r²SCAN+rVV10 supercell at one k-point, searched from several starting structures in PBEsol, corrected for its size, and set against HSE06's band edges", "program": "VASP 6.6.1, with our DFT code for the band edges and the permittivity, and pydefect 0.10.1 for the correction", "known_error": "This sort of defect wasn't checked systematically, but donors' levels deeper than 0.1 eV were 0.4 eV from measured ones on average, and anion vacancies' 0.6 eV; formation energies were 0.5 eV off for Schottky and Frenkel pairs, nearly all in halides, and a like calculation of neutral oxygen vacancies was 0.8 eV off."}, "notes": ["Charges from +1 to −1 were calculated, in a supercell of 48 atoms whose images lie 11.4 Å apart. There, at one mean-value k-point, away from Γ, VASP relaxed eight defect structures with PBEsol, and then, with r²SCAN+rVV10, the best at each charge that the defect held. A relaxation stops, often at its first step in the second functional, once it is predicted to gain under 4 meV more in the first or 8 meV in the second, and that gain is counted. One that runs out of steps may have up to 50 meV left. The size correction (after Kumagai and Oba) uses a static permittivity of 10.4 to 10.6 by axis.", "Only the nearest neighbours are listed, so longer bonds may be left out.", "The remaining notes are on the crystal's structure and ground state.", "r²SCAN+rVV10 puts Cu's and Ag's filled d levels too high, so such a compound's gap is typically 0.6 to 1.1 eV too narrow, and can close."], "structure": {"cell": {"a": 6.115, "c": 11.978}, "sites": [["Ag", "2a", 0, 0, 0], ["Cd", "4d", 0, 0.5, 0.25], ["In", "2b", 0, 0, 0.5], ["Se", "8i", 0.2468, 0.2468, 0.3769]], "relaxed_in": "r²SCAN+rVV10", "starting_structure": "a calculated one from the Alexandria database"}, "values": {"host_band_gap_eV": 1.19, "stable_charges": [0, -1], "transition_levels": [{"charges": "0/-1", "above_valence_band_eV": 0.07, "below_conduction_band_eV": 1.13, "kind": "shallow acceptor"}], "formation_energy_with_fermi_level_at_valence_band_top_eV": {"+1": 1.4, "0": 1.06, "-1": 1.13}, "formation_energy_with_fermi_level_in_mid_gap_eV": 0.53, "growth_for_these_energies": {"favours_the_defect": "most", "chemical_potentials_from_elements_at_0_K_eV": {"Ag": -0.21}, "in_equilibrium_with": ["solid CdSe from the Materials Project", "solid AgSe₂ (structure by analogy)", "solid CdIn₂Se₄ from the Materials Project"]}, "opposite_growth": {"chemical_potentials_from_elements_at_0_K_eV": {"Ag": 0.0}, "in_equilibrium_with": ["elemental Ag"], "adds_to_formation_energy_eV": 0.21}}, "ground_state": {"method": "r²SCAN+rVV10", "program": "our DFT code", "energy_above_hull_meV_per_atom": 1, "magnetic_order": "none"}, "notes_on_the_results": {"notes": ["Aligned by the mean electrostatic potential, HSE06's valence-band top lies 0.32 eV below r²SCAN+rVV10's, and its conduction-band bottom 0.24 eV above r²SCAN+rVV10's, whose gap is 0.63 eV with the supercell's settings. Unless it is said below, a deep level stays put while those edges move, so its depth changes by that edge's shift.", "The level (0/−1) is shallow: no deeper state of its hole was found by a search that began in PBEsol, and a hydrogen-like model with a calculated band mass of 0.52 free-electron masses binds it by roughly 0.065 eV. No positive state was found to be stable in the gap (though the crossing (+1/−1) lies only 0.14 eV inside the valence band).", "At a charge of −1, its 4 nearest Se (at first 2.64 Å away) move about 0.2 Å inwards.", "At a charge of +1 it or the atoms near it can rearrange, but the best such structure that was found misses being stable by 0.34 eV where it comes nearest: one Se atom nearby moves 1.0 Å towards the site, and then has 1 Se at 2.40 Å, 1 In at 2.71 Å and 1 Cd at 2.76 Å, while one other Se atom moves 0.9 Å towards the site.", "These energies put the crystal 1 meV per atom above its competing phases of other formulas, which is within the functional's error, so it is taken as level with them, which narrows the chemical potentials' range or fixes them.", "With the Fermi level less than 0.07 eV below the conduction-band bottom its energy is below zero, so it would form until it had pushed the Fermi level back."]}, "run_times": {"this_property": ["Our DFT code, r²SCAN single point, 2 runs (8 atoms): 6 s (75 k-points) and 12 s (200 k-points) on 4 vCPUs (Intel Xeon 6975P-C).", "Our DFT code, r²SCAN single point with band energies, 3 runs (8 atoms): from 8 s (75 k-points, bands at 4 k-points) to 14 s (5×5×5 k-mesh, bands at 70 k-points) on 4 vCPUs, summing to 31 s.", "Our DFT code, HSE06 single point (8 atoms, 75 k-points): 36 s on 16 vCPUs (AMD EPYC).", "Our DFT code, r²SCAN DFPT Γ-point phonons, permittivity and Born charges with their ground state (8 atoms, 200 k-points, further k-points of its own for the field's response): 4.3 min on 4 vCPUs (Intel Xeon 6975P-C).", "pydefect, finite-size charge corrections, 7 runs: 2 s each on 4 vCPUs, summing to 14 s.", "Its runs, timed or not, include those on the perfect crystal, and any on an element, but not those behind its hull of competing phases."]}}